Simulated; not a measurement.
{"formula": "Li2Mn(SO4)2·2H2O", "space_group": "P2_1/c", "property": "Bader charges", "method": {"name": "r²SCAN+U+rVV10 (U = 1.7 eV on Mn), with Bader's analysis of the density", "program": "our DFT code", "known_error": "In our tests on over 100 crystals, our DFT code's and VASP's mean charges of an element differed by 0.01 e in the median, and by about 0.3 e at most, in perchlorates, where our DFT code's match a calculation with all the electrons."}, "notes": ["Sites are numbered by element in the order of the structure's list, and are given only where an element's atoms differ by 0.05 e or more.", "A Bader charge is not an oxidation state: in a salt it's usually smaller, and in an alloy it also counts how the atoms share the space.", "Our own script averages the atoms' charges, and gives any maximum of the density on a bond between two like atoms of a non-metal or metalloid to those atoms.", "The remaining notes are on the crystal's structure and ground state.", "In our tests on oxides of divalent Mn or Ni, the gap in r²SCAN with a U was mostly too narrow, by up to 1.8 eV.", "r²SCAN+U+rVV10 can choose the wrong magnetic order, or give one to a crystal that really has none."], "values": {"mean_charges_e": {"Li": 0.91, "Mn": 1.62, "H": 0.65, "S": 4.08, "O": -1.42}, "charges_of_unlike_sites_e": {"O1": -1.45, "O2": -1.31, "O3": -1.46, "O4": -1.45, "O5": -1.44}, "mean_basin_volumes_Å3": {"Li": 3.2, "Mn": 10.1, "H": 1.5, "S": 3.5, "O": 15.9}}, "structure": {"cell": {"a": 5.316, "b": 13.074, "c": 5.467, "beta": 97.61}, "sites": [["Li", "4e", 0.3449, 0.1157, 0.6799], ["Mn", "2a", 0, 0, 0], ["H", "4e", 0.1193, 0.2029, 0.9928], ["H", "4e", 0.3529, 0.1518, 0.1497], ["S", "4e", 0.2311, 0.6153, 0.0194], ["O", "4e", -0.0094, 0.672, 0.9958], ["O", "4e", 0.2236, 0.1407, 0.0044], ["O", "4e", 0.2237, 0.5313, 0.2025], ["O", "4e", 0.273, 0.5694, 0.7773], ["O", "4e", 0.4532, 0.6811, 0.0936]], "relaxed_in": "r²SCAN+U+rVV10 (U = 1.7 eV on Mn)", "starting_structure": "a calculated one from the Alexandria database"}, "ground_state": {"method": "r²SCAN+U+rVV10", "program": "our DFT code", "energy_above_hull_meV_per_atom": 9, "magnetic_order": "antiferromagnetic"}, "run_times": {"this_property": ["Our DFT code, r²SCAN+U+rVV10 single point with Bader charges (76 atoms, 56 k-points, spin-polarised): 2.3 min on 16 vCPUs (Intel Xeon)."]}}